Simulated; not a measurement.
{"formula": "WCo2Ni", "space_group": "I4/mmm", "property": "magnetic ordering temperature, exchange couplings and magnons", "method": {"name": "r²SCAN linear response, with a classical Monte Carlo", "program": "The DFT code and UppASD 6.0.2"}, "notes": ["The spins are turned slightly, with all the electrons free to relax, and the energy is mapped on E = −Σ J e·e over pairs of unit vectors, so a positive J favours parallel spins.", "The Curie–Weiss temperature is much rougher than an ordering temperature, and can have the wrong sign where couplings compete.", "A coupling's neighbours are the number of such pairs that an atom of its first site has, on average.", "The values leave out spin–orbit coupling.", "The remaining notes are on the crystal's structure and ground state.", "r²SCAN puts the magnetic metals Cr, Fe and Co too low in energy beside many of their compounds, so one that has been made can seem unstable, most of all where that element is among its competing phases.", "r²SCAN can give a metal moments that are too large, or that the real one lacks, and can choose the wrong order."], "caution": "Some of these results are doubtful; see the notes after them.", "values": {"neel_temperature_K": 237, "mean_field_temperature_K": 304, "curie_weiss_temperature_K": -495, "model_keeps_the_order": true, "magnon_bandwidth_meV": 180, "mean_spins_with_what_they_induce_μB": {"Co": 1.05}, "chief_couplings": [{"pair": "Co–Co", "distance_Å": 2.59, "neighbours": 4, "spins": "opposed", "J_meV": -10.5}, {"pair": "Co–Co", "distance_Å": 3.49, "neighbours": 2, "spins": "opposed", "J_meV": -6.8}, {"pair": "Co–Co", "distance_Å": 3.66, "neighbours": 4, "spins": "parallel", "J_meV": 1.4}, {"pair": "Co–Co", "distance_Å": 4.34, "neighbours": 8, "spins": "parallel", "J_meV": -2.0}, {"pair": "Co–Co", "distance_Å": 5.06, "neighbours": 4, "spins": "opposed", "J_meV": -7.1}, {"pair": "Co–Co", "distance_Å": 5.06, "neighbours": 4, "spins": "opposed", "J_meV": -3.0}, {"pair": "Co–Co", "distance_Å": 5.18, "neighbours": 4, "spins": "parallel", "J_meV": -2.1}]}, "structure": {"cell": {"a": 3.66, "c": 6.975}, "sites": [["W", "2a", 0, 0, 0], ["Co", "4d", 0, 0.5, 0.25], ["Ni", "2b", 0, 0, 0.5]], "relaxed_in": "r²SCAN", "starting_structure": "a calculated one from the Alexandria database"}, "ground_state": {"method": "r²SCAN", "program": "dft", "energy_above_hull_meV_per_atom": 126, "magnetic_order": "antiferromagnetic"}, "notes_on_the_results": {"notes": ["The state that began with all its spins parallel has moments of quite other sizes, and lies 18 meV per spin above this order in r²SCAN, which is far less than in the model. So its spins don't follow the model, and none of these values can be relied on.", "In this calculation it is a metal.", "All of one atom's couplings add up to: Co +78.5 meV. In such a sum each counts as positive where it favours this order. The model fades them out between 12 and 24 Å, and each sum is of the faded ones, though the chief couplings are given whole. In the model, parallel spins lie 103 meV per spin above this order, with the structure held.", "In the model this order is stable against every small turn, so no spiral, canting or other order lies lower.", "Moments this small change their size as they turn, which the model leaves out, so the temperatures may be wrong by a factor of two or more. Couplings that oppose this order cancel 41% of those that favour it. The Monte Carlo's figure is sensitive to errors in that share.", "The magnons are from linear spin-wave theory without anisotropy, and long waves travel at 50 km/s in the fastest direction and 41 in the slowest. But the long waves depend too much on distant couplings for that to be given as a value. The higher magnons would be broadened by the electrons' spin flips. The model holds these small moments at a fixed size, so its magnons may be far off.", "The response is on a k-mesh of 2,025 points, with a smearing of 0.1 eV.", "A metal's distant couplings converge slowly. In our test on 142 metals of up to 16 atoms, by the force theorem, a k-mesh 1.5 times as fine, with the couplings faded out by 36 Å, changed the mean-field temperature by a median 1%. It changed those stiffnesses and magnon speeds that we would give as values by a median 3%, and one in ten by over 14%, and it reversed the order's stability against small turns in 9 of the metals."]}, "run_times": {"this_property": ["r²SCAN single point (4 atoms, 288 k-points, spin-polarised, light settings): 7 s on 4 vCPUs (AMD EPYC).", "r²SCAN single point with exchange couplings (4 atoms, 2,025 k-points, spin-polarised): 14 min on 4 vCPUs (Intel Xeon).", "UppASD, classical Heisenberg Monte Carlo temperature scan with the model's ground state and spin waves (2 spins and 2,472 couplings per cell, supercells of some thousands of spins): 9.4 min on 4 vCPUs (AMD EPYC).", "Together these used 94 vCPU-minutes."]}}